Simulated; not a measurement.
{"formula": "K3CdB5O10", "space_group": "P2_1/c", "property": "orbital make-up of the electronic states", "method": {"name": "r²SCAN, with Löwdin's projections of the states", "program": "our DFT code", "known_error": "In our tests on 61 crystals, our DFT code and VASP agreed within 0.05 eV on a centre and 1 point on a share nine times in ten, but another choice of orbitals often changes a share by 10 to 60% of itself, and typically moves a centre by 0.1 eV, or by 0.3 for an early metal's d and 0.7 for a metal's p."}, "notes": ["Our DFT code projects the states on free atoms' orbitals, made orthogonal by Löwdin's method, and our own script averages over energy, so counts and shares are approximate.", "A shell's centre is the mean energy of the middle 80% of its filled states, over all its element's atoms, and its marks are the means around their 10% and 90% points. Its count includes its share of the bonds, so a formally empty shell has one too.", "What a shell has below the lowest energy that is counted, as in the 2s bands of N, O and F, is left out, so its count can be short.", "In our tests against measurement (in arXiv:1505.05245 and arXiv:2007.11150), r²SCAN put the d states of Zn and Cd 1.6 to 3.2 eV too high.", "Energies are from the valence-band top, and states are counted down to −12 eV, or −17 for K 3p and Cd 4d. A shell may have gaps between its marks, so its centre is a mean and needn't be a level. Weight in a distant band can pull a mark far out, and the centre too.", "The shares of the highest filled and the lowest empty state are means over any states that are degenerate with them. Those within 0.3 eV can differ, since a flatter band nearby can outweigh that state.", "The remaining notes are on the crystal's structure and ground state.", "The gap in r²SCAN is typically 20 to 30% too narrow, by our tests."], "caution": "Some of these results are doubtful; see the notes after them.", "structure": {"cell": {"a": 7.563, "b": 18.825, "c": 8.364, "beta": 120.75}, "sites": [["K", "4e", 0.1064, 0.0778, 0.132], ["K", "4e", 0.1334, 0.0636, 0.6959], ["K", "4e", 0.3076, 0.7471, 0.0735], ["Cd", "4e", 0.4113, 0.5891, 0.3638], ["B", "4e", 0.0251, 0.1858, 0.3461], ["B", "4e", 0.2748, 0.2178, -0.0123], ["B", "4e", 0.3558, 0.5718, 0.9839], ["B", "4e", 0.3765, 0.565, 0.7007], ["B", "4e", 0.4003, 0.1544, 0.5513], ["O", "4e", 0.07, 0.2415, 0.8836], ["O", "4e", 0.1619, 0.6667, 0.2866], ["O", "4e", 0.1802, 0.1372, 0.4466], ["O", "4e", 0.2748, 0.5462, 0.0815], ["O", "4e", 0.2811, 0.5457, 0.8017], ["O", "4e", 0.3275, 0.5279, 0.5452], ["O", "4e", 0.3057, 0.1477, 0.0033], ["O", "4e", 0.4298, 0.2319, 0.5656], ["O", "4e", 0.5024, 0.6246, 0.0487], ["O", "4e", 0.5067, 0.6226, 0.7608]], "relaxed_in": "r²SCAN", "starting_structure": "a measured one from the Crystallography Open Database"}, "values": {"filled_shells": {"K 3p": {"electrons_per_atom": 6.0, "centre_eV": -11.47, "lower_mark_eV": -11.7, "upper_mark_eV": -11.3}, "Cd 4d": {"electrons_per_atom": 9.9, "centre_eV": -5.92, "lower_mark_eV": -6.5, "upper_mark_eV": -3.8}, "B 2p": {"electrons_per_atom": 1.1, "centre_eV": -4.77, "lower_mark_eV": -7.3, "upper_mark_eV": -2.0}, "O 2p": {"electrons_per_atom": 5.0, "centre_eV": -2.75, "lower_mark_eV": -7.0, "upper_mark_eV": -0.5}}, "shares_within_0.3_eV_of_the_valence_band_top_percent": {"O 2p": 92, "Cd 4d": 3, "B 2p": 1, "the rest": 3}, "shares_within_0.3_eV_of_the_conduction_band_bottom_percent": {"O 2p": 6, "B 2p": 1, "the rest": 93}, "shares_of_the_highest_filled_state_percent": {"O 2p": 93, "Cd 4d": 4, "B 2p": 1, "the rest": 2}, "shares_of_the_lowest_empty_state_percent": {"O 2p": 4, "B 2p": 1, "the rest": 95}}, "ground_state": {"method": "r²SCAN", "program": "our DFT code", "energy_above_hull_meV_per_atom": 2, "magnetic_order": "none"}, "notes_on_the_results": {"notes": ["The highest energy at which K 3p holds most of the states is −11.18 eV, and the next band begins 2.60 eV above that.", "The rest of the states lies in shells that aren't named, such as most elements' outer s, or in no orbital, as between the atoms. At the conduction-band bottom it is so large that the named shells are a poor description. Most metals' empty p shells aren't projected on, so their neighbours' counts and shares take in part of that weight."]}, "run_times": {"this_property": ["Our DFT code, r²SCAN single point with density of states (76 atoms, 48 k-points, 192-point k-mesh for the density of states): 6.7 min on 16 vCPUs (AMD EPYC)."]}}